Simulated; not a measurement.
{"formula": "C11H17F3N2O2", "space_group": "P-1", "property": "Bader charges", "method": {"name": "r²SCAN+rVV10, with Bader's analysis of the density", "program": "our DFT code", "known_error": "In our tests on over 100 crystals, our DFT code's and VASP's mean charges of an element differed by 0.01 e in the median, and by about 0.3 e at most, in perchlorates, where our DFT code's match a calculation with all the electrons."}, "notes": ["Sites are numbered by element in the order of the structure's list, and are given only where an element's atoms differ by 0.05 e or more.", "A Bader charge is not an oxidation state: in a salt it's usually smaller, and in an alloy it also counts how the atoms share the space.", "Our own script averages the atoms' charges, and gives any maximum of the density on a bond between two like atoms of a non-metal or metalloid to those atoms.", "The remaining notes are on the crystal's structure and ground state.", "In a crystal of molecules, the gap in r²SCAN+rVV10 was typically 35 to 45% narrower than by G₀W₀ in our tests."], "structure": {"cell": {"a": 7.013, "b": 8.238, "c": 11.05, "alpha": 87.43, "beta": 83.17, "gamma": 75.01}, "sites": [["C", "2i", 0.0591, 0.4295, 0.1635], ["C", "2i", 0.1587, 0.5969, 0.303], ["C", "2i", 0.254, 0.8865, 0.6436], ["C", "2i", 0.2649, 0.6107, 0.0871], ["C", "2i", 0.2663, 0.9663, 0.8559], ["C", "2i", 0.3187, 0.1857, 0.4082], ["C", "2i", 0.3292, 0.6491, 0.3497], ["C", "2i", 0.3648, 0.7903, 0.5339], ["C", "2i", 0.3803, 0.8552, 0.7497], ["C", "2i", 0.4231, 0.1015, 0.2903], ["C", "2i", 0.4309, 0.2385, 0.4895], ["H", "2i", 0.0246, 0.3494, 0.2397], ["H", "2i", 0.0768, 0.4729, 0.851], ["H", "2i", 0.0366, 0.7094, 0.2906], ["H", "2i", 0.1063, 0.3541, 0.0813], ["H", "2i", 0.1022, 0.5166, 0.372], ["H", "2i", 0.1043, 0.763, 0.489], ["H", "2i", 0.1153, 0.8508, 0.6692], ["H", "2i", 0.14, 0.7205, 0.0764], ["H", "2i", 0.2156, 1.0204, 0.6187], ["H", "2i", 0.2979, 0.5396, 0.003], ["H", "2i", 0.3222, 0.1343, 0.2199], ["H", "2i", 0.3506, 0.3037, 0.5707], ["H", "2i", 0.395, 0.6545, 0.0997], ["H", "2i", 0.392, 0.7289, 0.2828], ["H", "2i", 0.4483, 0.5378, 0.3662], ["H", "2i", 0.4503, 0.966, 0.3071], ["H", "2i", 0.4517, 0.3665, 0.2006], ["O", "2i", 0.1357, 0.2025, 0.4287], ["O", "2i", 0.4045, 0.688, 0.7911], ["N", "2i", 0.2189, 0.5027, 0.1896], ["N", "2i", 0.2533, 0.74, 0.4618], ["F", "2i", 0.0833, 0.9429, 0.8844], ["F", "2i", 0.2421, 0.1326, 0.8295], ["F", "2i", 0.3596, 0.9347, 0.9567]], "relaxed_in": "r²SCAN+rVV10", "starting_structure": "a measured one from the Crystallography Open Database"}, "values": {"mean_charges_e": {"C": 0.47, "H": 0.1, "O": -1.22, "N": -1.21, "F": -0.68}, "charges_of_unlike_sites_e": {"C1": 0.31, "C2": 0.35, "C3": -0.01, "C4": 0.31, "C5": 1.82, "C6": 0.92, "C7": 0.37, "C8": 0.55, "C9": 0.63, "C10": -0.04, "C11": -0.05, "H1": 0.05, "H2": 0.01, "H3": 0.01, "H4": 0.02, "H5": 0.05, "H6": 0.51, "H7": 0.09, "H8": 0.03, "H9": 0.06, "H10": 0.04, "H11": 0.05, "H12": 0.05, "H13": 0.02, "H14": 0.02, "H15": 0.06, "H16": 0.05, "H17": 0.61, "O1": -1.26, "O2": -1.19, "N1": -1.09, "N2": -1.32}, "mean_basin_volumes_Å3": {"C": 7.4, "H": 6.0, "O": 16.9, "N": 12.1, "F": 15.4}}, "ground_state": {"method": "r²SCAN+rVV10", "program": "our DFT code", "energy_above_hull_meV_per_atom": 231, "magnetic_order": "none"}, "notes_on_the_results": {"notes": ["The basins leave out 6% of the cell, where the density is under 0.001 electrons per bohr³.", "The remaining notes are on the crystal's structure and ground state.", "Its volume ends 6% smaller than in the measured structure from which it began. The calculation leaves out thermal and zero-point expansion."]}, "run_times": {"this_property": ["Our DFT code, r²SCAN+rVV10 single point with Bader charges (70 atoms, 72 k-points): 84 s on 16 vCPUs (Intel Xeon)."]}}